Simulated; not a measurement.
{"formula": "BaZr4(PO4)6", "space_group": "R-3", "property": "refractive index and optical absorption", "method": {"name": "r²SCAN by independent particles, moved to HSE06's gap, without excitons, local fields, phonons or spin–orbit coupling", "program": "dft", "known_error": "In our tests on 54 crystals with direct gaps over 1.2 eV, it missed the refractive index measured below the gap by 3% on average, while Abbe numbers were about a quarter too high, and absorption near the edge was often only half the measured."}, "notes": ["The onsets share the error of HSE06's gap. In our tests on 19 crystals other than halides to which it gave over 6 eV, HSE06 missed the measured gap, mostly an edge of absorption, by 0.65 eV on average, and was usually too narrow.", "Coordinates of k are in the reciprocal axes of the conventional cell.", "The remaining notes are on the crystal's structure and ground state.", "The gap in r²SCAN is typically 20 to 30% too narrow, by our tests."], "structure": {"cell": {"a": 8.673, "c": 24.121}, "sites": [["Ba", "3a", 0, 0, 0], ["Zr", "6c", 0, 0, 0.1509], ["Zr", "6c", 0, 0, 0.3522], ["P", "18f", 0.0049, 0.2885, 0.7483], ["O", "18f", -0.0201, 0.1818, 0.8013], ["O", "18f", -0.0047, 0.8129, 0.9073], ["O", "18f", 0.0733, 0.223, 0.7002], ["O", "18f", 0.0573, 0.2194, 0.3989]], "relaxed_in": "r²SCAN", "starting_structure": "a measured one from the Crystallography Open Database"}, "values": {"refractive_index_at_long_wavelengths": 1.66, "electronic_permittivity": 2.77, "refractive_index_at_589_nm": 1.68, "refractive_index_at_589_nm_by_polarisation": {"across c": 1.68, "along c": 1.7}, "birefringence_at_long_wavelengths": 0.021, "birefringence_at_589_nm": 0.022, "abbe_number": 49, "onset_of_direct_absorption_at_1_per_μm_eV": 6.47, "onset_above_band_gap_eV": 0.04, "onset_of_direct_absorption_at_10_per_μm_eV": 6.61, "direct_absorption_at_589_nm_per_μm": 0, "efficiency_of_an_ideal_solar_cell_0.5_μm_thick_by_direct_absorption_percent": 0.0}, "ground_state": {"method": "r²SCAN", "program": "dft", "energy_above_hull_meV_per_atom": 0, "magnetic_order": "none"}, "notes_on_the_results": {"notes": ["Every transition is moved up by 1.19 eV, which makes the least direct gap 6.46 eV, as in HSE06. The band gap in HSE06 is 6.43 eV, and without phonons nothing is absorbed between the two.", "The transition across r²SCAN's least direct gap, at a point near k = (0, 0.21, 0.58), is weak: its Kane energy 2|p|²/m is 0.03 eV, as a mean over polarisations. The first transition at that point whose mean Kane energy is 1 eV or more lies 0.44 eV higher.", "The polarisations' onsets lie close together: their spread, from where one reaches 1 per μm to where all do, is 0.01 eV.", "Up to 13 eV, the mean ε₂, smoothed, has peaks of 4.4 at 7.3 eV, 1.9 at 8.7 eV and 2.9 at 12.3 eV."]}, "run_times": {"this_property": ["HSE06 single point with band energies (35 atoms, 16 k-points, bands at 2 k-points): 46 s on 16 vCPUs (AMD EPYC).", "r²SCAN single point with independent-particle optics, 2 runs (35 atoms, 50 k-points): 14 s (1 k-point for the optics, 93 empty bands) and 3.4 min (135 empty bands) on 16 vCPUs (AMD EPYC).", "Together these used 70 vCPU-minutes."]}}